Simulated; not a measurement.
{"formula": "DyTiSi", "space_group": "P4/nmm", "property": "magnetic moments under pressure", "method": {"name": "r²SCAN, from cells of slightly less and more volume with the shape and atoms relaxed, at 0 K", "program": "our DFT code", "known_error": "In our tests of r²SCAN on three strongly magnetic metals, the net moment's fall with pressure was within 12% of the measured one in two of them, but three times too small in YFe₂, and in 29 crystals whose d ln m/d ln V was 1 or more, another meta-GGA found no magnetic order in half, and typically differed by a factor of two in the rest; none of those tests used our PAW files with 4f in the core."}, "notes": ["The remaining notes are on the crystal's structure and ground state.", "Dy is calculated as trivalent, with its 4f electrons held in the core, so their moment and levels are left out. Its PAW file is pslibrary's, regenerated with an added f projector that was set by agreement with VASP.", "r²SCAN can give a metal moments that are too large, or that the real one lacks, and can choose the wrong order."], "caution": "The crystal's structure or ground state is in some doubt; see the notes after the results.", "structure": {"origin_choice": 2, "cell": {"a": 4.01, "c": 7.658}, "sites": [["Dy", "2c", 0.25, 0.25, 0.3486], ["Ti", "2a", 0.75, 0.25, 0], ["Si", "2c", 0.25, 0.25, 0.7635]], "relaxed_in": "r²SCAN", "starting_structure": "a calculated one from the Materials Project"}, "values": {"log_moment_slope_with_log_volume": 0.46, "hydrostatic_bulk_modulus_GPa": 94.9}, "ground_state": {"method": "r²SCAN", "program": "our DFT code", "energy_above_hull_meV_per_atom": 0, "magnetic_order_without_4f_moments": "ferrimagnetic", "kind_of_order_is_decided_in_this_method": false}, "notes_on_the_results": {"notes": ["With 2% less and more volume (steps of 0.02 in ln V), and the shape and atoms relaxed, in the same magnetic order, the pressure changes by +1.98 and −1.82 GPa, which is a bulk modulus of 94.9 GPa. Each 1% of volume changes a by 0.33% and c by 0.35%.", "The integral of the spin density's size, which is 0.47 μB per atom, changes by −0.95% when squeezed and by +0.90% when stretched, so d ln m/d ln V is 0.46. The net moment changes by +0.002 and −0.002 μB per formula unit.", "The remaining notes are on the crystal's structure and ground state.", "The magnetic order is undecided, since the lowest states are too close to rank with confidence."]}, "run_times": {"this_property": ["Our DFT code, r²SCAN relaxation in a fixed cell, 5 runs (24 atoms, 196 k-points, spin-polarised): from 85 s (2 steps) to 2.5 min (4 steps) on 16 vCPUs (AMD EPYC), summing to 9.6 min."]}}